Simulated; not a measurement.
{"series": "Core levels of the products of the adsorption of SiCl4 on bare oxides", "what_changes": "the oxide", "about": "These values are gathered from the members' own records, and the series may have further members that aren't given here. A pair of members is compared in the methods that have both. The methods disagree on it if two put it in opposite orders, each by more than any stated margin, and it's otherwise too close to tell if one is within that margin. Signs are counted likewise. A percentage is null where the mean size is within the margin. Agreement between methods doesn't show that they're right.", "quantities": [{"quantity": "Si 2p3/2 binding energy from the clean face's vacuum level, in eV", "methods_and_checks": ["Plane-wave PAW DFT in VASP 6.6.1, as the difference of total energies with and without a core hole, corrected on a surface for the hole's periodic images. Each functional takes the same structure, which r²SCAN+rVV10 in our DFT code relaxed, mostly from a learned potential's proposal. Each element's binding energies are tied to one measured line, so the functionals' agreement on their size shows little, and it's their changes between members that test them. The runs have a frozen core, and on our test molecules r²SCAN's 2p shifts of Al, Si, P and S were on average 6 to 7% larger than all-electron PySCF's, by up to 0.6 eV, and some metals' were off by as large a share or more. A small shift whose initial- and final-state parts nearly cancel can be off by a larger one. A member with unlike atoms of an element gives the sort that its note names. Unless the quantity names an element, that atom can be of another element from one member to the next, as the one that binds comes first. Outside metals each face has its own zero, its vacuum level, so a change of binding energy between faces includes that of their potentials, and spectra wouldn't show it as it stands. Members can differ in their site and coverage, and their own records have the known errors."], "members": [{"member": "bare α-Al₂O₃(0001)", "note": "2p3/2 of Si in Cl3Si, bonded to 3 Cl, and to O of the surface; its sort is unchecked against measurements", "r²SCAN": 108.91, "HSE06": 108.97, "PBEsol": 108.69}, {"member": "bare anatase TiO₂(101)", "note": "2p3/2 of Si in Cl3Si, bonded to 3 Cl, and to O of the surface; its sort is unchecked against measurements", "r²SCAN": 108.84, "HSE06": 108.98, "PBEsol": 108.57}, {"member": "bare Cu₂O(111)", "note": "2p3/2 of Si in Cl3Si, bonded to 3 Cl, and to O of the surface; its own record has a doubt; its sort is unchecked against measurements. Its energy was slow to settle, probably as electrons drifted into a level that the hole pulls down, so every functional's value may include some or all of that transfer.", "r²SCAN": 108.64, "HSE06": 108.86, "PBEsol": 108.4}, {"member": "bare β-Ga₂O₃(010)", "note": "2p3/2 of Si in Cl2Si, bonded to 2 Cl, and to 2 O of the surface; its sort is unchecked against measurements", "r²SCAN": 108.72, "HSE06": 108.78, "PBEsol": 108.48}, {"member": "bare monoclinic ZrO₂(-111)", "note": "2p3/2 of Si in Cl3Si, bonded to 3 Cl, and to O of the surface; its sort is unchecked against measurements", "r²SCAN": 108.79, "HSE06": 108.91, "PBEsol": 108.55}, {"member": "bare bixbyite In₂O₃(111)", "note": "2p3/2 of Si in Cl3Si, bonded to 3 Cl, and to O of the surface; its sort is unchecked against measurements", "r²SCAN": 108.83, "HSE06": 108.9, "PBEsol": 108.57}, {"member": "bare hexagonal La₂O₃(0001)", "note": "2p3/2 of Si in Cl3Si, bonded to 3 Cl, and to O of the surface; its own record has a doubt; its sort is unchecked against measurements. Its energy was slow to settle, as La₂O₃'s is without a hole too.", "r²SCAN": 108.19, "HSE06": 108.32, "PBEsol": 107.94}, {"member": "bare monoclinic HfO₂(-111)", "note": "2p3/2 of Si in Cl3Si, bonded to 3 Cl, and to O of the surface; its sort is unchecked against measurements", "r²SCAN": 109.03, "HSE06": 109.13, "PBEsol": 108.78}], "agreement": {"margin": 0.1, "all methods": {"on_each_member's_sign": {"agree": 8, "disagree": 0}, "on_each_pair's_order": {"agree": 15, "disagree": 0, "too_close_to_tell": 13}}, "HSE06 against r²SCAN": {"on_each_member's_sign": {"agree": 8, "disagree": 0}, "on_each_pair's_order": {"agree": 18, "disagree": 0, "too_close_to_tell": 10}, "mean_difference": 0.112, "mean_absolute_difference_as_percent_of_the_mean_size": 0.1, "mean_absolute_difference_in_changes_between_members_as_percent_of_their_mean_size": 22.5}, "PBEsol against r²SCAN": {"on_each_member's_sign": {"agree": 8, "disagree": 0}, "on_each_pair's_order": {"agree": 18, "disagree": 0, "too_close_to_tell": 10}, "mean_difference": -0.246, "mean_absolute_difference_as_percent_of_the_mean_size": 0.2, "mean_absolute_difference_in_changes_between_members_as_percent_of_their_mean_size": 6.4}}}, {"quantity": "shift from free SiCl4's Si bonded to 4 Cl, in eV", "methods_and_checks": ["Plane-wave PAW DFT in VASP 6.6.1, as the difference of total energies with and without a core hole, corrected on a surface for the hole's periodic images. Each functional takes the same structure, which r²SCAN+rVV10 in our DFT code relaxed, mostly from a learned potential's proposal. Each element's binding energies are tied to one measured line, so the functionals' agreement on their size shows little, and it's their changes between members that test them. The runs have a frozen core, and on our test molecules r²SCAN's 2p shifts of Al, Si, P and S were on average 6 to 7% larger than all-electron PySCF's, by up to 0.6 eV, and some metals' were off by as large a share or more. A small shift whose initial- and final-state parts nearly cancel can be off by a larger one. A member with unlike atoms of an element gives the sort that its note names. Unless the quantity names an element, that atom can be of another element from one member to the next, as the one that binds comes first. Outside metals each face has its own zero, its vacuum level, so a change of binding energy between faces includes that of their potentials, and spectra wouldn't show it as it stands. Members can differ in their site and coverage, and their own records have the known errors."], "members": [{"member": "bare α-Al₂O₃(0001)", "note": "2p3/2 of Si in Cl3Si, bonded to 3 Cl, and to O of the surface; counted from free SiCl4's Si bonded to 4 Cl; its sort is unchecked against measurements", "r²SCAN": -1.29, "HSE06": -1.31, "PBEsol": -1.3}, {"member": "bare anatase TiO₂(101)", "note": "2p3/2 of Si in Cl3Si, bonded to 3 Cl, and to O of the surface; counted from free SiCl4's Si bonded to 4 Cl; its sort is unchecked against measurements", "r²SCAN": -1.36, "HSE06": -1.3, "PBEsol": -1.42}, {"member": "bare Cu₂O(111)", "note": "2p3/2 of Si in Cl3Si, bonded to 3 Cl, and to O of the surface; counted from free SiCl4's Si bonded to 4 Cl; its own record has a doubt; its sort is unchecked against measurements. Its energy was slow to settle, probably as electrons drifted into a level that the hole pulls down, so every functional's value may include some or all of that transfer.", "r²SCAN": -1.56, "HSE06": -1.41, "PBEsol": -1.58}, {"member": "bare β-Ga₂O₃(010)", "note": "2p3/2 of Si in Cl2Si, bonded to 2 Cl, and to 2 O of the surface; counted from free SiCl4's Si bonded to 4 Cl; its sort is unchecked against measurements", "r²SCAN": -1.48, "HSE06": -1.5, "PBEsol": -1.51}, {"member": "bare monoclinic ZrO₂(-111)", "note": "2p3/2 of Si in Cl3Si, bonded to 3 Cl, and to O of the surface; counted from free SiCl4's Si bonded to 4 Cl; its sort is unchecked against measurements", "r²SCAN": -1.41, "HSE06": -1.37, "PBEsol": -1.43}, {"member": "bare bixbyite In₂O₃(111)", "note": "2p3/2 of Si in Cl3Si, bonded to 3 Cl, and to O of the surface; counted from free SiCl4's Si bonded to 4 Cl; its sort is unchecked against measurements", "r²SCAN": -1.37, "HSE06": -1.38, "PBEsol": -1.42}, {"member": "bare hexagonal La₂O₃(0001)", "note": "2p3/2 of Si in Cl3Si, bonded to 3 Cl, and to O of the surface; counted from free SiCl4's Si bonded to 4 Cl; its own record has a doubt; its sort is unchecked against measurements. Its energy was slow to settle, as La₂O₃'s is without a hole too.", "r²SCAN": -2.01, "HSE06": -1.96, "PBEsol": -2.05}, {"member": "bare monoclinic HfO₂(-111)", "note": "2p3/2 of Si in Cl3Si, bonded to 3 Cl, and to O of the surface; counted from free SiCl4's Si bonded to 4 Cl; its sort is unchecked against measurements", "r²SCAN": -1.17, "HSE06": -1.15, "PBEsol": -1.2}], "agreement": {"margin": 0.1, "all methods": {"on_each_member's_sign": {"agree": 8, "disagree": 0}, "on_each_pair's_order": {"agree": 14, "disagree": 0, "too_close_to_tell": 14}}, "HSE06 against r²SCAN": {"on_each_member's_sign": {"agree": 8, "disagree": 0}, "on_each_pair's_order": {"agree": 17, "disagree": 0, "too_close_to_tell": 11}, "mean_difference": 0.0338, "mean_absolute_difference_as_percent_of_the_mean_size": 3.2, "mean_absolute_difference_in_changes_between_members_as_percent_of_their_mean_size": 23.5}, "PBEsol against r²SCAN": {"on_each_member's_sign": {"agree": 8, "disagree": 0}, "on_each_pair's_order": {"agree": 18, "disagree": 0, "too_close_to_tell": 10}, "mean_difference": -0.0325, "mean_absolute_difference_as_percent_of_the_mean_size": 2.2, "mean_absolute_difference_in_changes_between_members_as_percent_of_their_mean_size": 7.3}}}, {"quantity": "Cl 2p3/2 binding energy from the clean face's vacuum level, in eV", "methods_and_checks": ["Plane-wave PAW DFT in VASP 6.6.1, as the difference of total energies with and without a core hole, corrected on a surface for the hole's periodic images. Each functional takes the same structure, which r²SCAN+rVV10 in our DFT code relaxed, mostly from a learned potential's proposal. Each element's binding energies are tied to one measured line, so the functionals' agreement on their size shows little, and it's their changes between members that test them. The runs have a frozen core, and on our test molecules r²SCAN's 2p shifts of Al, Si, P and S were on average 6 to 7% larger than all-electron PySCF's, by up to 0.6 eV, and some metals' were off by as large a share or more. A small shift whose initial- and final-state parts nearly cancel can be off by a larger one. A member with unlike atoms of an element gives the sort that its note names. Unless the quantity names an element, that atom can be of another element from one member to the next, as the one that binds comes first. Outside metals each face has its own zero, its vacuum level, so a change of binding energy between faces includes that of their potentials, and spectra wouldn't show it as it stands. Members can differ in their site and coverage, and their own records have the known errors."], "members": [{"member": "bare α-Al₂O₃(0001)", "note": "2p3/2 of Cl in Cl3Si, bonded to Si, and to Al of the surface; its sort is unchecked against measurements", "r²SCAN": 205.86, "HSE06": 205.85, "PBEsol": 205.82}, {"member": "bare anatase TiO₂(101)", "note": "2p3/2 of Cl, bonded to Ti of the surface; its sort is unchecked against measurements", "r²SCAN": 203.16, "HSE06": 203.22, "PBEsol": 203.2}, {"member": "bare Cu₂O(111)", "note": "2p3/2 of Cl, bonded to Cu of the surface; its own record has a doubt; its sort is unchecked against measurements", "r²SCAN": 203.09, "HSE06": 203.05, "PBEsol": 203.17}, {"member": "bare β-Ga₂O₃(010)", "note": "2p3/2 of Cl, bonded to 2 Ga of the surface; its sort is unchecked against measurements", "r²SCAN": 205.41, "HSE06": 205.43, "PBEsol": 205.38}, {"member": "bare monoclinic ZrO₂(-111)", "note": "2p3/2 of Cl, bonded to 2 Zr of the surface; its sort is unchecked against measurements", "r²SCAN": 203.27, "HSE06": 203.28, "PBEsol": 203.34}, {"member": "bare bixbyite In₂O₃(111)", "note": "2p3/2 of Cl, bonded to 2 In of the surface; its sort is unchecked against measurements", "r²SCAN": 203.36, "HSE06": 203.32, "PBEsol": 203.39}, {"member": "bare hexagonal La₂O₃(0001)", "note": "2p3/2 of Cl, bonded to 3 La of the surface; its own record has a doubt; its sort is unchecked against measurements. Its energy was slow to settle, as La₂O₃'s is without a hole too.", "r²SCAN": 202.31, "HSE06": 202.32, "PBEsol": 202.39}, {"member": "bare monoclinic HfO₂(-111)", "note": "2p3/2 of Cl, bonded to 2 Hf of the surface; its sort is unchecked against measurements", "r²SCAN": 203.48, "HSE06": 203.48, "PBEsol": 203.54}], "agreement": {"margin": 0.1, "all methods": {"on_each_member's_sign": {"agree": 8, "disagree": 0}, "on_each_pair's_order": {"agree": 24, "disagree": 0, "too_close_to_tell": 4}}, "HSE06 against r²SCAN": {"on_each_member's_sign": {"agree": 8, "disagree": 0}, "on_each_pair's_order": {"agree": 24, "disagree": 0, "too_close_to_tell": 4}, "mean_difference": 0.00125, "mean_absolute_difference_as_percent_of_the_mean_size": 0.0, "mean_absolute_difference_in_changes_between_members_as_percent_of_their_mean_size": 2.9}, "PBEsol against r²SCAN": {"on_each_member's_sign": {"agree": 8, "disagree": 0}, "on_each_pair's_order": {"agree": 26, "disagree": 0, "too_close_to_tell": 2}, "mean_difference": 0.0362, "mean_absolute_difference_as_percent_of_the_mean_size": 0.0, "mean_absolute_difference_in_changes_between_members_as_percent_of_their_mean_size": 4.1}}}, {"quantity": "shift from free SiCl4's Cl bonded to Si, in eV", "methods_and_checks": ["Plane-wave PAW DFT in VASP 6.6.1, as the difference of total energies with and without a core hole, corrected on a surface for the hole's periodic images. Each functional takes the same structure, which r²SCAN+rVV10 in our DFT code relaxed, mostly from a learned potential's proposal. Each element's binding energies are tied to one measured line, so the functionals' agreement on their size shows little, and it's their changes between members that test them. The runs have a frozen core, and on our test molecules r²SCAN's 2p shifts of Al, Si, P and S were on average 6 to 7% larger than all-electron PySCF's, by up to 0.6 eV, and some metals' were off by as large a share or more. A small shift whose initial- and final-state parts nearly cancel can be off by a larger one. A member with unlike atoms of an element gives the sort that its note names. Unless the quantity names an element, that atom can be of another element from one member to the next, as the one that binds comes first. Outside metals each face has its own zero, its vacuum level, so a change of binding energy between faces includes that of their potentials, and spectra wouldn't show it as it stands. Members can differ in their site and coverage, and their own records have the known errors."], "members": [{"member": "bare α-Al₂O₃(0001)", "note": "2p3/2 of Cl in Cl3Si, bonded to Si, and to Al of the surface; counted from free SiCl4's Cl bonded to Si; its sort is unchecked against measurements", "r²SCAN": -0.85, "HSE06": -0.87, "PBEsol": -0.88}, {"member": "bare anatase TiO₂(101)", "note": "2p3/2 of Cl, bonded to Ti of the surface; counted from free SiCl4's Cl bonded to Si; its sort is unchecked against measurements", "r²SCAN": -3.56, "HSE06": -3.5, "PBEsol": -3.5}, {"member": "bare Cu₂O(111)", "note": "2p3/2 of Cl, bonded to Cu of the surface; counted from free SiCl4's Cl bonded to Si; its own record has a doubt; its sort is unchecked against measurements", "r²SCAN": -3.63, "HSE06": -3.67, "PBEsol": -3.52}, {"member": "bare β-Ga₂O₃(010)", "note": "2p3/2 of Cl, bonded to 2 Ga of the surface; counted from free SiCl4's Cl bonded to Si; its sort is unchecked against measurements", "r²SCAN": -1.31, "HSE06": -1.29, "PBEsol": -1.32}, {"member": "bare monoclinic ZrO₂(-111)", "note": "2p3/2 of Cl, bonded to 2 Zr of the surface; counted from free SiCl4's Cl bonded to Si; its sort is unchecked against measurements", "r²SCAN": -3.45, "HSE06": -3.44, "PBEsol": -3.36}, {"member": "bare bixbyite In₂O₃(111)", "note": "2p3/2 of Cl, bonded to 2 In of the surface; counted from free SiCl4's Cl bonded to Si; its sort is unchecked against measurements", "r²SCAN": -3.36, "HSE06": -3.4, "PBEsol": -3.31}, {"member": "bare hexagonal La₂O₃(0001)", "note": "2p3/2 of Cl, bonded to 3 La of the surface; counted from free SiCl4's Cl bonded to Si; its own record has a doubt; its sort is unchecked against measurements. Its energy was slow to settle, as La₂O₃'s is without a hole too.", "r²SCAN": -4.41, "HSE06": -4.4, "PBEsol": -4.3}, {"member": "bare monoclinic HfO₂(-111)", "note": "2p3/2 of Cl, bonded to 2 Hf of the surface; counted from free SiCl4's Cl bonded to Si; its sort is unchecked against measurements", "r²SCAN": -3.23, "HSE06": -3.24, "PBEsol": -3.15}], "agreement": {"margin": 0.1, "all methods": {"on_each_member's_sign": {"agree": 8, "disagree": 0}, "on_each_pair's_order": {"agree": 24, "disagree": 0, "too_close_to_tell": 4}}, "HSE06 against r²SCAN": {"on_each_member's_sign": {"agree": 8, "disagree": 0}, "on_each_pair's_order": {"agree": 24, "disagree": 0, "too_close_to_tell": 4}, "mean_difference": -0.00125, "mean_absolute_difference_as_percent_of_the_mean_size": 0.9, "mean_absolute_difference_in_changes_between_members_as_percent_of_their_mean_size": 3.0}, "PBEsol against r²SCAN": {"on_each_member's_sign": {"agree": 8, "disagree": 0}, "on_each_pair's_order": {"agree": 26, "disagree": 0, "too_close_to_tell": 2}, "mean_difference": 0.0575, "mean_absolute_difference_as_percent_of_the_mean_size": 2.3, "mean_absolute_difference_in_changes_between_members_as_percent_of_their_mean_size": 4.6}}}, {"quantity": "shift from the substrate's own line, of a surface atom that the species has changed, in eV", "methods_and_checks": ["Plane-wave PAW DFT in VASP 6.6.1, as the difference of total energies with and without a core hole, corrected on a surface for the hole's periodic images. Each functional takes the same structure, which r²SCAN+rVV10 in our DFT code relaxed, mostly from a learned potential's proposal. Each element's binding energies are tied to one measured line, so the functionals' agreement on their size shows little, and it's their changes between members that test them. The runs have a frozen core, and on our test molecules r²SCAN's 2p shifts of Al, Si, P and S were on average 6 to 7% larger than all-electron PySCF's, by up to 0.6 eV, and some metals' were off by as large a share or more. A small shift whose initial- and final-state parts nearly cancel can be off by a larger one. A member with unlike atoms of an element gives the sort that its note names. Unless the quantity names an element, that atom can be of another element from one member to the next, as the one that binds comes first. Outside metals each face has its own zero, its vacuum level, so a change of binding energy between faces includes that of their potentials, and spectra wouldn't show it as it stands. Members can differ in their site and coverage, and their own records have the known errors."], "members": [{"member": "bare α-Al₂O₃(0001)", "note": "1s of surface O bonded to 2 Al, and to Si of the species; its sort is unchecked against measurements", "r²SCAN": 2.16, "HSE06": 2.17, "PBEsol": 2.05}, {"member": "bare anatase TiO₂(101)", "note": "2p3/2 of surface Ti bonded to 5 O, and to Cl of the species; the mean of 2 at -0.18 and 1 at 0.17 in r²SCAN; its sort is unchecked against measurements", "r²SCAN": -0.06, "HSE06": -0.11, "PBEsol": -0.07}, {"member": "bare Cu₂O(111)", "note": "2p3/2 of surface Cu bonded to O, and to Cl of the species; the mean of 1 at 0.43 and 1 at 0.31 in r²SCAN; its own record has a doubt; its sort is unchecked against measurements", "r²SCAN": 0.37, "HSE06": 0.41, "PBEsol": 0.36}, {"member": "bare β-Ga₂O₃(010)", "note": "2p3/2 of surface Ga bonded to 3 O, and to Cl of the species; its sort is unchecked against measurements", "r²SCAN": 0.42, "HSE06": 0.42, "PBEsol": 0.42}, {"member": "bare monoclinic ZrO₂(-111)", "note": "3d5/2 of surface Zr bonded to 6 O, and to Cl of the species; its sort is unchecked against measurements", "r²SCAN": 0.07, "HSE06": 0.07, "PBEsol": 0.05}, {"member": "bare bixbyite In₂O₃(111)", "note": "3d5/2 of surface In bonded to 5 O, and to Cl of the species; its sort is unchecked against measurements", "r²SCAN": -0.03, "HSE06": -0.05, "PBEsol": -0.02}, {"member": "bare hexagonal La₂O₃(0001)", "note": "1s of surface O bonded to 3 La, and to Si of the species; its own record has a doubt; its sort is unchecked against measurements. Its energy was slow to settle, as La₂O₃'s is without a hole too.", "r²SCAN": 2.89, "HSE06": 2.97, "PBEsol": 2.65}, {"member": "bare monoclinic HfO₂(-111)", "note": "4f7/2 of surface Hf bonded to 6 O, and to Cl of the species; its sort is unchecked against measurements", "r²SCAN": 0.13, "HSE06": 0.13, "PBEsol": 0.11}], "agreement": {"margin": 0.1, "all methods": {"on_each_member's_sign": {"agree": 5, "disagree": 0, "too_close_to_tell": 3}, "on_each_pair's_order": {"agree": 24, "disagree": 0, "too_close_to_tell": 4}}, "HSE06 against r²SCAN": {"on_each_member's_sign": {"agree": 5, "disagree": 0, "too_close_to_tell": 3}, "on_each_pair's_order": {"agree": 24, "disagree": 0, "too_close_to_tell": 4}, "mean_difference": 0.0075, "mean_absolute_difference_as_percent_of_the_mean_size": 3.3, "mean_absolute_difference_in_changes_between_members_as_percent_of_their_mean_size": 3.8}, "PBEsol against r²SCAN": {"on_each_member's_sign": {"agree": 5, "disagree": 0, "too_close_to_tell": 3}, "on_each_pair's_order": {"agree": 24, "disagree": 0, "too_close_to_tell": 4}, "mean_difference": -0.05, "mean_absolute_difference_as_percent_of_the_mean_size": 6.9, "mean_absolute_difference_in_changes_between_members_as_percent_of_their_mean_size": 7.1}}}]}